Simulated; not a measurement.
{"formula": "BaMg2Ti2O7", "space_group": "Imm2", "property": "spontaneous polarisation and its reversal", "method": {"name": "r²SCAN, by the Berry phase along a path from a relaxed non-polar structure, at 0 K", "program": "The DFT code, with our own scripts for that structure, the path, the branch and the barrier", "known_error": "In our tests on 22 ferroelectric phases, the polarisation at 0 K was typically 28% from the one measured at finite temperature and usually too high, by half or more in all five with barriers under 5 meV per atom. At worst it was 6.6 times the measured one in SrBi₂Ta₂O₉ and 3.5 times in Sn₂P₂S₆, or 1.9 and 2.3 times other published values, which we took up only after seeing those misses. No measurement tests the barrier or the field."}, "notes": ["The polarisation is the change from the reference, a non-polar structure halfway to the reversed crystal, on the one branch that the Berry phase follows over 6 points of a path from there to the crystal, which are interpolated and not relaxed. It is the charge that this route carries, and one that moves other atoms, or turns whole molecules, can give another size or the opposite sign.", "The reference was relaxed with its symmetry held, and is given with its own axes, origin and order of sites.", "The shifts of the crystal's sites run from the reference to the crystal, and are measured from the mean of the O atoms.", "The reference is the top of the path. Another route could be easier.", "The ideal field comes from the path's steepest slope of the energy against the polarisation, with the whole crystal turning over at once. Real crystals switch at far lower fields, by moving the walls between domains, if they don't break down first.", "References were sought only in the crystal's primitive cell. An antipolar order that needs a larger cell wasn't tried, and could lie far lower, even below the crystal.", "The remaining notes are on the crystal's structure and ground state.", "The gap in r²SCAN is typically 20 to 30% too narrow, by our tests."], "caution": "Some of these results are doubtful; see the notes after them.", "values": {"spontaneous_polarisation_μC_per_cm2": 40.2, "switching_barrier_upper_bound_meV_per_atom": 10.5, "polar_well_depth_upper_bound_meV_per_atom": 10.5, "ideal_switching_field_upper_bound_MV_per_cm": 5.7, "its_components_along_the_axes_μC_per_cm2": {"c": 40.2}, "quanta_between_branches_μC_per_cm2": {"c": 48.2}, "shifts_along_the_polarisation_Å": {"Ba": 0.14, "Mg": 0.03, "Ti": 0.22, "O1": 0.02, "O2": 0.03, "O3": 0.01, "O4": -0.05}, "reference_band_gap_eV": 1.96, "reference_energy_above_the_crystal_meV_per_atom": 10.5, "reference_structure": {"space_group": "I4/mmm", "cell": {"a": 4.012, "c": 16.772}, "sites": [["Ba", "2a", 0, 0, 0], ["Mg", "4d", 0, 0.5, 0.25], ["Ti", "4e", 0, 0, 0.3838], ["O", "2b", 0, 0, 0.5], ["O", "4e", 0, 0, 0.2672], ["O", "8g", 0, 0.5, 0.1206]]}}, "structure": {"cell": {"a": 3.991, "b": 16.661, "c": 4.143}, "sites": [["Ba", "2a", 0, 0, 0], ["Mg", "4d", 0, 0.25, 0.4732], ["Ti", "4d", 0, 0.3839, 0.0185], ["O", "2b", 0, 0.5, 0.9703], ["O", "4d", 0, 0.1206, 0.473], ["O", "4d", 0, 0.2671, 0.9686], ["O", "4d", 0, 0.3793, 0.4537]], "relaxed_in": "r²SCAN", "starting_structure": "a calculated one from the Alexandria database"}, "ground_state": {"method": "r²SCAN", "program": "dft", "energy_above_hull_meV_per_atom": 28, "magnetic_order": "none"}, "notes_on_the_results": {"notes": ["The path has a gap at every point that was calculated.", "The search went on to far references, which take a large shear, or a shift of over 1.2 Å for some atom or 0.56 Å as a root mean square, but any that DFT was given couldn't be relaxed, or changed too far as it relaxed."]}, "run_times": {"this_property": ["r²SCAN relaxation, 3 runs (12 atoms): from 14 s (64 k-points, 8 steps) to 40 s (64 k-points, 16 steps) on 4 vCPUs (AMD EPYC), summing to 71 s.", "r²SCAN single point, 2 runs (12 atoms): 12 s (400 k-points) and 18 s (240 k-points) on 4 vCPUs (AMD EPYC).", "r²SCAN single point with band energies, 2 runs (12 atoms, 64 k-points): 5 s (bands at 6 k-points) and 12 s (bands at 54 k-points) on 4 vCPUs (AMD EPYC).", "r²SCAN single point with Berry-phase polarisation, 6 runs (12 atoms, 8×8×8 k-mesh): 13 to 28 s each on 4 vCPUs (AMD EPYC), summing to 2.3 min.", "Together these used 17 vCPU-minutes."]}}